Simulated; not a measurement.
{"material": "amorphous Al₅₉B₂₅Ti₁₆ oxide", "family": "silicate glasses and oxynitrides", "design": {"base": "Al", "second": "Ti", "second_percent": 16, "third": "B", "third_percent": 25, "fourth": null, "fourth_percent": 0, "nitrogen": 0}, "nominal_atomic_percent": {"Al": 22.87, "B": 9.69, "O": 61.24, "Ti": 6.2}, "method": "One cell of this glass, which learned potentials quenched from the melt and DFT then relaxed. One cell's values scatter about the glass's. Springs kept the hot anions from pairing. So fast a quench leaves more disorder than a real glass has, and the composition may really crystallise or unmix. VASP then calculated the cells in r²SCAN+rVV10 at one k-point, without spin. A cell counts as relaxed if no force is over 0.15 eV/Å. A learned potential proposes how the ions follow a strain or a field, and directions in which it slides are pinned. That can leave one cell's modulus a fifth too high. The moduli are Voigt's averages, an upper bound. Neighbours are counted within 1.32 times the cation's usual distance to its three nearest anions, and their means are over the cations. The mean bond length averages each kind of bond's median. The formation energy is from the elements' crystals and molecules, whose runs had their own cutoff and k-meshes, with no correction. The electrons' responses are plain r²SCAN's. The spectrum is of independent electrons on a finer mesh, with the empty bands raised by HSE06's shift. Tauc's line is fitted where α is 30,000 to 200,000 per cm, and no gap is given where it ends well below the cells' lowest transitions. The index is at 633 nm, from ε∞ in a finite field, with that spectrum's dispersion.", "check_against_measurements": {"summary": "Against measurements on dense films and bulk glasses of oxides and oxynitrides, this method's mean error, and its root-mean-square error in a change, were: density 1% low and 5% (45 cases); Young's modulus 18% low and 21% (29 cases); index 1% high and 3% (34 cases); dielectric constant κ 3% low and 37% (76 cases); Tauc gap 13% low and 23% (31 cases, and 1 with no value). Over amorphous materials of all sorts, they were 1% high and 2% for 50 bond lengths, and 1% high and 13% for 53 coordination numbers. No formation energy or thermal conductivity was compared.", "properties": {"density": {"bar": "met", "least_change_taken_as_resolved": "12%"}, "Young's modulus": {"bar": "missed, with an error in a change of 21% (23% among films), against a bar of 11% and 64% for predicting no change", "least_change_taken_as_resolved": "26%"}, "refractive index": {"bar": "missed, with an error in a change of 4.1% among films, against a bar of 3.5% and 19% for predicting no change", "least_change_taken_as_resolved": "7%"}, "dielectric constant κ": {"bar": "missed, with an error in a change of 37% (45% among films), against a bar of 15% and 90% for predicting no change", "least_change_taken_as_resolved": "57%"}, "Tauc gap": {"bar": "missed, with an error in a change of 23%, against a bar of 9% and 39% for predicting no change", "least_change_taken_as_resolved": "26%"}, "mean bond length": {"bar": "missed, with an error in a change of 2.7% among films, against a bar of 2% and 22% for predicting no change", "least_change_taken_as_resolved": "4%"}, "mean coordination number": {"bar": "missed, with an error in a change of 13% (15% among films), against a bar of 10% and 69% for predicting no change", "least_change_taken_as_resolved": "17%"}}}, "atoms_in_the_cell": {"Al": 22, "B": 10, "O": 60, "Ti": 6}, "density_g_per_cm3": 2.958, "youngs_modulus_gpa": 137.712, "mean_coordination": 4.474, "mean_bond_length_angstrom": 1.755, "formation_energy_ev_per_atom": -3.032, "static_dielectric_constant": 8.536, "refractive_index": 1.737, "tauc_gap_ev": 4.565, "bulk_modulus_gpa": 99.075, "shear_modulus_gpa": 54.288, "electronic_dielectric_constant": 2.947, "hse06_gap_between_levels_at_gamma_ev": 4.524, "failures": [], "structure_from_the_learned_potential": {"cubic_cell_side_angstrom": 10.314, "positions_angstrom": {"Al": [[8.852, 5.74, 1.834], [2.929, 9.885, 2.413], [5.085, 1.795, 2.291], [7.221, 7.888, 10.159], [7.615, 1.269, 1.979], [6.836, 4.085, 3.652], [3.638, 4.972, 8.028], [10.104, 1.008, 1.207], [9.092, 5.137, 5.747], [9.372, 8.623, 1.919], [6.596, 3.405, 7.502], [8.288, 8.385, 4.691], [3.451, 5.388, 0.816], [4.805, 8.194, 7.272], [3.439, 7.842, 4.144], [1.526, 3.599, 6.761], [0.834, 9.083, 9.482], [2.225, 6.921, 6.396], [6.354, 6.989, 2.429], [0.9, 3.752, 1.291], [0.673, 6.661, 0.546], [6.004, 9.616, 3.701]], "B": [[8.972, 9.947, 8.829], [6.171, 5.7, 6.803], [9.927, 8.491, 6.852], [2.219, 1.906, 1.993], [1.195, 1.595, 5.3], [6.201, 2.258, 10.119], [4.526, 8.21, 0.329], [2.722, 7.467, 9.225], [4.611, 5.285, 3.329], [3.712, 9.771, 9.658]], "O": [[1.38, 7.06, 9.264], [9.655, 8.87, 3.661], [8.126, 3.595, 8.576], [5.75, 2.575, 8.861], [2.266, 5.227, 6.893], [5.964, 6.994, 6.692], [4.291, 9.343, 3.614], [5.098, 2.318, 0.646], [3.567, 8.053, 5.929], [7.25, 6.475, 9.15], [10.055, 9.006, 8.126], [0.109, 1.281, 4.763], [0.337, 2.846, 7.898], [0.708, 7.944, 6.215], [4.614, 6.705, 3.236], [8.068, 7.464, 1.418], [0.343, 8.449, 0.698], [2.564, 8.998, 9.128], [10.182, 2.626, 0.316], [6.838, 8.04, 3.709], [6.114, 0.309, 2.286], [9.64, 5.788, 7.374], [1.482, 0.623, 1.715], [3.81, 9.42, 0.851], [5.33, 4.692, 4.306], [1.715, 5.285, 0.953], [2.196, 2.119, 5.857], [3.504, 7.148, 0.199], [7.414, 1.892, 0.261], [6.531, 2.583, 2.877], [9.847, 4.359, 2.361], [2.455, 2.685, 0.736], [7.183, 5.396, 2.443], [2.967, 3.228, 8.011], [9.165, 6.635, 4.722], [0.269, 4.047, 5.452], [1.404, 2.821, 2.769], [4.136, 4.646, 2.239], [6.762, 2.067, 6.401], [10.106, 0.324, 9.703], [2.023, 8.553, 3.2], [5.727, 7.75, 0.922], [7.998, 9.203, 9.42], [3.426, 1.368, 2.643], [2.106, 6.545, 4.588], [7.359, 4.994, 6.589], [10.304, 6.777, 2.32], [8.704, 8.748, 6.342], [9.147, 1.913, 2.622], [4.849, 8.836, 9.312], [8.556, 0.71, 7.976], [9.52, 5.667, 0.103], [3.482, 6.961, 8.102], [4.023, 4.62, 9.721], [5.698, 9.72, 7.004], [3.612, 0.77, 9.307], [5.265, 4.742, 7.302], [8.736, 10.196, 1.538], [8.354, 3.935, 4.497], [7.291, 10.133, 4.791]], "Ti": [[0.545, 7.373, 4.01], [9.929, 3.106, 3.787], [8.635, 5.413, 8.751], [7.137, 0.33, 6.579], [3.664, 2.557, 9.543], [9.443, 2.221, 8.934]]}}, "structure_relaxed_by_dft": {"cubic_cell_side_angstrom": 10.305, "positions_angstrom": {"Al": [[8.838, 5.727, 1.837], [2.918, 9.872, 2.412], [5.08, 1.79, 2.301], [7.196, 7.881, 10.154], [7.61, 1.258, 1.993], [6.833, 4.07, 3.663], [3.644, 4.979, 8.033], [10.091, 1.007, 1.203], [9.084, 5.124, 5.743], [9.363, 8.609, 1.909], [6.582, 3.407, 7.495], [8.272, 8.368, 4.684], [3.449, 5.379, 0.827], [4.801, 8.193, 7.265], [3.43, 7.831, 4.145], [1.539, 3.599, 6.766], [0.832, 9.085, 9.466], [2.215, 6.922, 6.397], [6.342, 6.972, 2.433], [0.9, 3.748, 1.289], [0.665, 6.646, 0.525], [5.992, 9.607, 3.692]], "B": [[8.953, 9.93, 8.811], [6.169, 5.703, 6.786], [9.911, 8.485, 6.836], [2.223, 1.903, 1.992], [1.278, 1.615, 5.272], [6.203, 2.268, 10.121], [4.513, 8.198, 0.338], [2.718, 7.457, 9.215], [4.592, 5.267, 3.355], [3.721, 9.769, 9.648]], "O": [[1.373, 7.055, 9.234], [9.638, 8.848, 3.65], [8.115, 3.593, 8.564], [5.747, 2.583, 8.859], [2.269, 5.23, 6.89], [5.958, 6.999, 6.663], [4.28, 9.332, 3.615], [5.106, 2.353, 0.669], [3.551, 8.056, 5.93], [7.215, 6.469, 9.139], [10.044, 9.008, 8.109], [0.189, 1.279, 4.749], [0.33, 2.83, 7.879], [0.7, 7.935, 6.197], [4.612, 6.695, 3.255], [8.05, 7.449, 1.422], [0.336, 8.435, 0.683], [2.561, 8.999, 9.118], [10.167, 2.63, 0.314], [6.823, 8.031, 3.709], [6.102, 0.297, 2.266], [9.631, 5.79, 7.368], [1.477, 0.62, 1.711], [3.806, 9.416, 0.854], [5.327, 4.673, 4.325], [1.71, 5.273, 0.928], [2.264, 2.173, 5.826], [3.481, 7.14, 0.215], [7.419, 1.89, 0.267], [6.526, 2.563, 2.9], [9.839, 4.352, 2.362], [2.456, 2.679, 0.731], [7.173, 5.38, 2.454], [2.953, 3.242, 8.03], [9.144, 6.621, 4.709], [0.274, 4.041, 5.454], [1.407, 2.825, 2.77], [4.092, 4.638, 2.269], [6.731, 2.074, 6.38], [10.094, 0.331, 9.693], [2.013, 8.536, 3.194], [5.712, 7.734, 0.935], [7.991, 9.179, 9.412], [3.425, 1.362, 2.65], [2.098, 6.532, 4.584], [7.361, 4.991, 6.58], [10.296, 6.767, 2.307], [8.682, 8.736, 6.333], [9.145, 1.905, 2.629], [4.854, 8.814, 9.3], [8.531, 0.71, 7.964], [9.495, 5.66, 0.098], [3.494, 6.952, 8.101], [4.039, 4.624, 9.723], [5.696, 9.716, 6.985], [3.642, 0.778, 9.3], [5.264, 4.746, 7.298], [8.73, 10.184, 1.535], [8.356, 3.921, 4.496], [7.286, 10.143, 4.766]], "Ti": [[0.543, 7.357, 4.001], [9.936, 3.096, 3.788], [8.608, 5.414, 8.737], [7.125, 0.346, 6.554], [3.677, 2.562, 9.543], [9.421, 2.218, 8.925]]}}, "run_times": ["melt and quench on the learned potential PET-MAD-S 1.6 (with VASP's single points, to correct its pressure), 6 runs (98 to 101 atoms): 4,385 to 7,080 s each on 4 vCPUs (AMD EPYC).", "r²SCAN+rVV10 relaxation in VASP, 6 runs (98 to 101 atoms): 279 to 1,692 s each on 16 vCPUs (AMD EPYC, Intel Xeon).", "r²SCAN response to a field in VASP, 4 runs (98 atoms): 809 to 1,149 s each on 16 vCPUs (AMD EPYC, Intel Xeon).", "r²SCAN+rVV10 force constants in VASP, 4 runs (98 atoms): 535 to 998 s each on 16 vCPUs (AMD EPYC, Intel Xeon).", "r²SCAN+rVV10 elastic constants in VASP, 6 runs (98 to 101 atoms): 715 to 1,029 s each on 16 vCPUs (AMD EPYC, Intel Xeon).", "HSE06 levels in VASP, 4 runs (98 atoms): 109 to 138 s each on 16 vCPUs (AMD EPYC).", "r²SCAN optical spectrum in VASP, 4 runs (98 atoms): 400 to 608 s each on 16 vCPUs (AMD EPYC, Intel Xeon)."]}